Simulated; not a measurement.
{"formula": "Na4Ce3NdS8", "space_group": "R-3m", "property": "effective masses", "method": {"name": "r²SCAN without spin–orbit coupling or phonons, as the bare bands' conductivity masses, averaged over each edge's carriers at 300 K", "program": "Our DFT code and BoltzTraP2 26.3.1", "known_error": "We have no test on magnets or on bands as narrow as its holes', whose masses depend strongly on the functional, and whose real carriers often hop as small polarons."}, "notes": ["A carrier's mass is the harmonic mean over directions.", "The distance to the next band is the least at one k-point, among the states within 0.1 eV of the edge.", "The masses are averaged over magnetic domains.", "A density-of-states mass is that of one band with both spins which would hold as many carriers.", "Real 4f levels, which are left out, can lie within the gap, and then take the place of a band edge.", "The moments are held in their order, which a real crystal may have lost at 300 K. Another order, even of nearly the same energy, can halve or double a heavy mass.", "Values are capped at 50 mₑ. A heavier mass is only rough, and the interpolation's noise can make it far too light.", "The calculated cell is nearly 4 copies of a smaller one. That folds the bands, so the next band can be the same one, brought from another wavevector.", "The remaining notes are on the crystal's structure and ground state.", "Nd is calculated as trivalent, with its 4f electrons held in the core, so their moment and levels are left out. Its PAW file is pslibrary's, regenerated with an added f projector that was set by agreement with VASP.", "r²SCAN leaves the 4f electron of trivalent Ce at the Fermi level, which can make an insulator a metal. A partly filled 4f shell has several states in r²SCAN, and a calculation can end in one that is up to 0.1 eV per atom above the lowest.", "r²SCAN can choose the wrong magnetic order, or give one to a crystal that really has none."], "caution": "Some of these results are doubtful; see the notes after them.", "values": {"electron_mass_mₑ": 2.4, "electron_masses_by_direction_mₑ": {"in the ab plane": 2.7, "along c": 1.9}, "electron_density_of_states_mass_mₑ": 1.6, "effective_density_of_conduction_states_at_300_K_per_cm3": 5e+19, "distance_to_the_next_conduction_band_of_its_spin_eV": 0.0, "distance_to_the_conduction_bottom_of_the_other_spin_eV": 0.04, "hole_mass_mₑ": "over 50", "hole_masses_by_direction_mₑ": {"in the ab plane": "over 50", "along c": "over 50"}, "hole_density_of_states_mass_mₑ": 18, "effective_density_of_valence_states_at_300_K_per_cm3": 2e+21, "distance_to_the_next_valence_band_of_its_spin_eV": 0.0, "distance_to_the_valence_top_of_the_other_spin_eV": 0.04}, "structure": {"cell": {"a": 8.316, "c": 19.871}, "sites": [["Na", "3a", 0, 0, 0], ["Na", "9e", 0.5, 0, 0], ["Ce", "9d", 0.5, 0, 0.5], ["Nd", "3b", 0, 0, 0.5], ["S", "6c", 0, 0, 0.245], ["S", "18h", 0.1673, 0.8327, 0.0883]], "relaxed_in": "r²SCAN", "starting_structure": "a calculated one from the Alexandria database"}, "ground_state": {"method": "r²SCAN", "program": "our DFT code", "energy_above_hull_meV_per_atom": 0, "magnetic_order_without_the_4f_moments_of_Nd": "ferrimagnetic", "kind_of_order_is_decided_in_this_method": false}, "notes_on_the_results": {"notes": ["Holes: 52 mₑ in the ab plane and 530 along c, with a harmonic mean of 74. Their density-of-states mass, that of one band with both spins which would hold as many carriers as all their valleys do, is 18.3 mₑ. At the edge's own wavevector, the next band of its spin lies 0.08 eV lower. Among the states within 0.1 eV of the edge, that vertical distance falls to zero. The other spin's edge lies about 0.04 eV lower.", "The gap of these bands, 0.81 eV, is well under HSE06's, 2.89, so their edges may be other states than the real ones, or have other shapes.", "The conduction band may be cerium's 4f, which r²SCAN misplaces.", "A check of the slopes at some points suggests that the interpolation makes the holes about 8% too heavy.", "The remaining notes are on the crystal's structure and ground state.", "The magnetic order is undecided, since the lowest states are too close to rank with confidence.", "Beside the open 4f shell of trivalent Ce, the gap in r²SCAN usually opens at the 4f levels, and one of this size was typically a third of HSE06's in our tests."]}, "run_times": {"this_property": ["Our DFT code, r²SCAN single point with band energies, 5 runs (16 atoms, 98 k-points, spin-polarised): from 65 s to 3.0 min (both of those: bands at 320 k-points) on 16 vCPUs, summing to 10 min.", "BoltzTraP2, band interpolation and Boltzmann transport (16 atoms, 18 bands, 443 irreducible k-points): 9 s on 4 vCPUs (AMD EPYC).", "Together these used 2.7 vCPU-hours."]}}